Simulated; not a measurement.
{"material": "Mg3In", "space_group": "Pm-3m (221)", "method": "Plane-wave PAW DFT in our DFT code, on a perfect, fully ordered crystal, which may really be disordered, or stable only at another pressure or temperature. The main method, r²SCAN, relaxed it at 0 K within its space group, and searched its primitive cell for a lower electronic or magnetic state. Its Fermi surface is in r²SCAN, PBEsol, LAK (the meta-GGA of Lebeda, Aschebrock and Kümmel), HSE06 and r²SCAN with spin–orbit coupling, all from that structure and any moments, with no further search. Spin–orbit coupling is left out unless it's named. The interpolated bands were cut into sheets at a row of energies, for a thermal mean at 295 K, and Chambers's formula was summed over the electrons' semiclassical orbits on them, without magnetic breakdown. Except in any section on phonons, the scattering isn't calculated. Every state is assumed to have either the same mean free path λ or the same relaxation time, whose size then cancels from the weak-field Hall coefficient. In r²SCAN, PBEsol, LAK, HSE06 and r²SCAN with spin–orbit coupling the sheets are the program's coarser ones, since the run with the usual ones failed. The Hall tensors for assumed scattering in r²SCAN, PBEsol, LAK, HSE06 and r²SCAN with spin–orbit coupling, at 295 K, and any bands' parts of them, come instead from further runs, in which our own code summed the weak-field limit of Chambers's formula over the sheets' triangles, with no orbits. Those sheets were cut at the usual accuracy, though in r²SCAN, PBEsol, LAK, HSE06 and r²SCAN with spin–orbit coupling without the program's optional refinement.", "definitions": "The Hall tensor R is that of E = (R B) × J, and is negative for electrons. Its mean is a third of its trace. The Hall density is 1/|eR|, from that mean, and counts the carriers only for a single round pocket. ρλ is the resistivity times an equal path, and its mean is that of the mean conductivity. The Hall mobility is the size of the mean R over the mean resistivity, so in an anisotropic metal it mixes directions. It's left out where the anisotropy is extreme, or puts it above the mobility for every choice of axes. The ballistic conductance is per area of the named plane. x lies along a, y in the plane of a and b, and z at right angles to both.", "tests": "Our tests, as shares of a Hall tensor's largest component (or of 0.5e-10 m³/C, if that is more), for assumed scattering: in the main method, finer meshes and sheets moved about 4,000 metals' tensors at 0 K by a median 0.3%, about one in 100 by over 10%, and the worst by 56%. Our own sum over the triangles stands in for the orbits where the usual sheets failed, where ρλ differs over tenfold between directions, or where the tensors at 0 and 295 K lie very far apart. In PBEsol, VASP with BoltzTraP2 repeated 131 cells of up to 8 atoms within a median 2.5% for equal paths and 5% for equal times, though a tenth were over about 20% off, and the worst 73%. The finer settings moved the mean transverse magnetoresistance at 100 T nm by a median 0.3% of itself and up to 20%, where it's over 0.001%. HSE06's k-mesh is twice as coarse as the others', and neither it nor the phonons' meshes were tested.", "lab_check": "Our Hall coefficients missed their lab check, which was fixed beforehand for equal paths. In 15 nonmagnetic compounds at room temperature, two of them silicides and none an aluminide, the main method's differed from the measured ones by a median 59%, with one sign wrong, and 5 of 14 elements' signs were wrong too. For equal times the compounds' differed by 57%, with no sign wrong. With the phonons' own scattering they differed by 39%, with no sign wrong, in the 14 that gave a value. Most of the measurements are of films or were read off figures, and three doubtful ones were left out. Other studies of three of our worst misses, which we looked for only afterwards, differ from those used by up to tenfold and lie nearer to ours, so these figures may overstate our errors up to twofold.", "series": ["The In–Mg system: Hall coefficients", "Crystals in Pm-3m with 1 In and 3 X in the primitive cell: Hall coefficients"], "doubts": ["Some of these results are doubtful; see the notes after them."], "with_the_phonons'_scattering": {"method": "The linearised Boltzmann equation was solved at 295 K, at each functional's own 0 K lattice and without spin–orbit coupling, with harmonic phonons and their couplings from density-functional perturbation theory. It leaves out thermal expansion, anharmonicity, defects and all other scattering. The mean free path is ρλ over the resistivity, averaged over three axes.", "doubts": ["Some of these results are doubtful; see the notes after them."], "by_method": {"r²SCAN": {"Hall_coefficient_1e-10_m3_C": 0.387, "resistivity_uohm_cm": 6.12, "mean_free_path_nm": 15.7, "Hall_mobility_cm2_V_s": 6.3, "cell_lengths_A": [4.463, 4.463, 4.463]}, "PBEsol": {"Hall_coefficient_1e-10_m3_C": 0.021, "resistivity_uohm_cm": 5.87, "mean_free_path_nm": 15.4, "cell_lengths_A": [4.453, 4.453, 4.453]}, "RPBE": {"Hall_coefficient_1e-10_m3_C": -0.147, "resistivity_uohm_cm": 6.25, "mean_free_path_nm": 14.6, "Hall_mobility_cm2_V_s": 2.4, "cell_lengths_A": [4.556, 4.556, 4.556]}}, "the_resistivity's_lab_check": "This method missed its lab check. At room temperature the main method differed from the measured phonon-limited resistivities of 10 compounds by a factor of 1.6 on average (7 too low). Studies of one compound can differ by 70%. It differed from 16 less certain values, most of which include defects' resistance, by a factor of 1.9 on average (15 too low).", "notes_on_the_results": {"doubts": ["In PBEsol and RPBE the program puts the Hall tensor's numerical error at over 5%.", "With the phonons' scattering, the methods disagree on the mean Hall coefficient's sign."]}}, "Hall_coefficient_at_295_K_for_assumed_scattering_1e-10_m3_C": {"r²SCAN": {"equal_mean_free_paths": 0.149, "equal_relaxation_times": 0.392}, "PBEsol": {"equal_mean_free_paths": -0.038, "equal_relaxation_times": 0.037}, "LAK": {"equal_mean_free_paths": 0.165, "equal_relaxation_times": 0.43}, "HSE06": {"equal_mean_free_paths": 0.082, "equal_relaxation_times": 0.181}, "r²SCAN with spin–orbit coupling": {"equal_mean_free_paths": 0.03, "equal_relaxation_times": 0.046}}, "its_mean_for_equal_paths": {"sign": "It's within 0.05e-10 m³/C of zero in at least one method, so its sign is unsure.", "range_across_methods_1e-10_m3_C": 0.203, "as_percent_of_their_mean_size": 220.0}, "by_band_in_r²SCAN_for_equal_paths": {"about": "The bands near the Fermi level, upwards in energy, but for those with next to no part. Two that a screw axis sticks together on a face of the zone count as one.", "bands": [{"percent_of_the_conductivity": 3.4, "part_of_the_mean_Hall_coefficient_1e-10_m3_C": 0.44}, {"percent_of_the_conductivity": 19.6, "part_of_the_mean_Hall_coefficient_1e-10_m3_C": 2.19}, {"percent_of_the_conductivity": 50.3, "part_of_the_mean_Hall_coefficient_1e-10_m3_C": -1.16}, {"percent_of_the_conductivity": 17.2, "part_of_the_mean_Hall_coefficient_1e-10_m3_C": -0.706}, {"percent_of_the_conductivity": 6.4, "part_of_the_mean_Hall_coefficient_1e-10_m3_C": -0.37}, {"percent_of_the_conductivity": 3.1, "part_of_the_mean_Hall_coefficient_1e-10_m3_C": -0.241}]}, "magnetoresistance": {"about": "The rise of the resistivity in a field, in % and to no finer than 0.001, for equal paths. It depends only on the field times the path. A mean is over fields and currents along x, y and z. These values have no lab check.", "transverse_mean": {"r²SCAN": {"100 T nm": 2.4, "1000 T nm": 48.0}, "PBEsol": {"100 T nm": 2.4, "1000 T nm": 49.0}, "LAK": {"100 T nm": 2.4, "1000 T nm": 47.0}, "HSE06": {"100 T nm": 2.4, "1000 T nm": 49.0}, "r²SCAN with spin–orbit coupling": {"100 T nm": 2.2, "1000 T nm": 47.0}}, "longitudinal_mean": {"r²SCAN": {"100 T nm": 1.7, "1000 T nm": 29.0}, "PBEsol": {"100 T nm": 1.7, "1000 T nm": 29.0}, "LAK": {"100 T nm": 1.7, "1000 T nm": 29.0}, "HSE06": {"100 T nm": 1.8, "1000 T nm": 30.0}, "r²SCAN with spin–orbit coupling": {"100 T nm": 1.6, "1000 T nm": 27.0}}}, "Fermi_surface": {"r²SCAN": {"rho_lambda_1e-16_ohm_m2": 9.64, "mean_speed_1e5_m_s": 12.0, "ballistic_conductance_1e15_S_m2": {"(001)": 0.764, "(110)": 0.783, "(111)": 0.778}}, "PBEsol": {"rho_lambda_1e-16_ohm_m2": 9.03, "mean_speed_1e5_m_s": 11.7, "ballistic_conductance_1e15_S_m2": {"(001)": 0.816, "(110)": 0.837, "(111)": 0.829}}, "LAK": {"rho_lambda_1e-16_ohm_m2": 9.58, "mean_speed_1e5_m_s": 12.3, "ballistic_conductance_1e15_S_m2": {"(001)": 0.769, "(110)": 0.788, "(111)": 0.782}}, "HSE06": {"rho_lambda_1e-16_ohm_m2": 9.34, "mean_speed_1e5_m_s": 13.0, "ballistic_conductance_1e15_S_m2": {"(001)": 0.789, "(110)": 0.809, "(111)": 0.8}}, "r²SCAN with spin–orbit coupling": {"rho_lambda_1e-16_ohm_m2": 9.82, "mean_speed_1e5_m_s": 11.8, "ballistic_conductance_1e15_S_m2": {"(001)": 0.751, "(110)": 0.769, "(111)": 0.763}}}, "at_0_K": {"Hall_coefficient_1e-10_m3_C": {"r²SCAN": {"equal_mean_free_paths": 0.174, "equal_relaxation_times": 0.408}}, "largest_change_of_a_component_with_finer_meshes_and_sheets_in_r²SCAN": {"equal_mean_free_paths": {"1e-10_m3_C": 0.001, "percent_of_the_largest_component": 0.4}, "equal_relaxation_times": {"1e-10_m3_C": 0.0, "percent_of_the_largest_component": 0.0}}}, "copper_calculated_likewise": {"Hall_coefficient_at_295_K_1e-10_m3_C": {"with_the_phonons'_scattering": {"r²SCAN": -0.399, "PBEsol": -0.389, "RPBE": -0.477}, "equal_mean_free_paths": {"r²SCAN": -0.357, "PBEsol": -0.358, "LAK": -0.35, "HSE06": -0.375}, "equal_relaxation_times": {"r²SCAN": -0.452, "PBEsol": -0.453, "LAK": -0.444, "HSE06": -0.472}}, "transverse_magnetoresistance_at_100_T_nm_percent": {"r²SCAN": 0.027, "PBEsol": 0.027, "LAK": 0.027, "HSE06": 0.028}}, "structure_in_r²SCAN": {"conventional_cell": {"lengths_A": [4.4628, 4.4628, 4.4628], "angles_deg": [90.0, 90.0, 90.0]}, "primitive_vectors_A": [[4.4628, 0.0, 0.0], [0.0, 4.4628, 0.0], [0.0, 0.0, 4.4628]], "fractional_sites": [["Mg", 0.0, 0.5, 0.5], ["Mg", 0.5, 0.0, 0.5], ["Mg", 0.5, 0.5, 0.0], ["In", 0.0, 0.0, 0.0]]}, "notes_on_the_results": {"doubts": ["The mean Hall coefficient's sign depends on the scattering: r²SCAN's for equal paths is the opposite of that for the phonons' own scattering in RPBE, and so may be wrong.", "In r²SCAN its bands' parts of the mean Hall coefficient for equal paths nearly cancel, so unequal scattering could change even its sign."]}, "run_times": ["r²SCAN relaxation of the crystal, with a search for lower electronic states, in our DFT code (4 atoms): 31 s on 32 vCPUs (AMD EPYC 9755).", "r²SCAN Fermi sheets at 295 K, with their orbits in a magnetic field, in our DFT code, in which at least one calculation stopped for want of memory: 24 s on 16 vCPUs (AMD EPYC 9755).", "r²SCAN Fermi sheets at 295 K, with their orbits in a magnetic field, in our DFT code (4 atoms): 47 s on 16 vCPUs (AMD EPYC).", "r²SCAN Fermi sheets at 0 K, with their orbits in a magnetic field, in our DFT code, 2 runs (4 atoms): 30 to 92 s each on 16 vCPUs (Intel Xeon).", "PBEsol Fermi sheets at 295 K, with their orbits in a magnetic field, in our DFT code, in which at least one calculation stopped for want of memory: 60 s on 16 vCPUs (Intel Xeon).", "PBEsol Fermi sheets at 295 K, with their orbits in a magnetic field, in our DFT code (4 atoms): 34 s on 16 vCPUs (AMD EPYC).", "LAK Fermi sheets at 295 K, with their orbits in a magnetic field, in our DFT code, in which at least one calculation stopped for want of memory: 54 s on 16 vCPUs (Intel Xeon).", "LAK Fermi sheets at 295 K, with their orbits in a magnetic field, in our DFT code (4 atoms): 16 s on 16 vCPUs (AMD EPYC).", "HSE06 Fermi sheets at 295 K, with their orbits in a magnetic field, in our DFT code, in which at least one calculation stopped for want of memory: 53 s on 16 vCPUs (Intel Xeon).", "HSE06 Fermi sheets at 295 K, with their orbits in a magnetic field, in our DFT code (4 atoms): 75 s on 16 vCPUs (AMD EPYC 9755).", "r²SCAN with spin–orbit coupling Fermi sheets at 295 K, with their orbits in a magnetic field, in our DFT code, in which at least one calculation stopped for want of memory: 70 s on 16 vCPUs (Intel Xeon).", "r²SCAN with spin–orbit coupling Fermi sheets at 295 K, with their orbits in a magnetic field, in our DFT code (4 atoms): 53 s on 16 vCPUs (AMD EPYC 9755).", "r²SCAN phonons and their Hall coefficient, in our DFT code (4 atoms): 151 s on 32 vCPUs (AMD EPYC).", "PBEsol relaxation of the crystal, with a search for lower electronic states, in our DFT code (4 atoms): 38 s on 32 vCPUs (AMD EPYC).", "PBEsol phonons and their Hall coefficient, in our DFT code (4 atoms): 160 s on 32 vCPUs (Intel Xeon).", "RPBE relaxation of the crystal, with a search for lower electronic states, in our DFT code (4 atoms): 46 s on 32 vCPUs (Intel Xeon).", "RPBE phonons and their Hall coefficient, in our DFT code (4 atoms): 141 s on 32 vCPUs (AMD EPYC).", "r²SCAN Fermi sheets at 295 K, for the sum over their triangles, in our DFT code (4 atoms): 21 s on 16 vCPUs (AMD EPYC).", "PBEsol Fermi sheets at 295 K, for the sum over their triangles, in our DFT code (4 atoms): 15 s on 16 vCPUs (AMD EPYC).", "LAK Fermi sheets at 295 K, for the sum over their triangles, in our DFT code (4 atoms): 33 s on 16 vCPUs (Intel Xeon).", "HSE06 Fermi sheets at 295 K, for the sum over their triangles, in our DFT code (4 atoms): 23 s on 16 vCPUs (AMD EPYC).", "r²SCAN with spin–orbit coupling Fermi sheets at 295 K, for the sum over their triangles, in our DFT code (4 atoms): 32 s on 16 vCPUs (Intel Xeon)."]}